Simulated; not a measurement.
{"formula": "Ba2NiPaO6", "space_group": "Fm-3m", "property": "plasma frequency and Fermi velocity", "method": {"name": "r²SCAN+U (U = 2.4 eV on Ni)", "program": "The DFT code and BoltzTraP2 26.3.1", "known_error": "In our tests on 28 metals, its plasma frequencies missed the measured ones by 13% in the median and were mostly too high, most of all in the magnets Fe and FeSn, at 1.7 and 2.6 times the measured."}, "notes": ["BoltzTraP2 interpolated the bands from 56 irreducible k-points. The sums over the Fermi surface are at 300 K, without spin–orbit coupling. The plasma frequency is Drude's, unscreened. All electrons are taken to have one mean free path λ, which isn't calculated. Correlations that make electrons heavier are left out.", "In reality an actinide's 5f bands are much changed by spin–orbit coupling and by correlation, which are left out, so these figures are only a rough guide wherever those bands reach the Fermi level.", "These figures depend on the U, and this method can leave a real Mott insulator metallic.", "These are the figures of the magnetic order that is given, and can change much with that order.", "The remaining notes are on the crystal's structure and ground state.", "Few compounds of Pa have been made, so a missing competing phase is likelier than usual.", "r²SCAN+U can choose the wrong magnetic order, or give one to a crystal that really has none."], "caution": "The crystal's structure or ground state is in some doubt; see the notes after the results.", "structure": {"cell": {"a": 8.342}, "sites": [["Ba", "8c", 0.25, 0.25, 0.25], ["Ni", "4a", 0, 0, 0], ["Pa", "4b", 0.5, 0.5, 0.5], ["O", "24e", 0.2429, 0, 0]], "relaxed_in": "r²SCAN+U (U = 2.4 eV on Ni)", "starting_structure": "a calculated one from the Alexandria database"}, "values": {"plasma_frequency_eV": 2.34, "rms_fermi_velocity_1e5_m_per_s": 4.05, "resistivity_times_mean_free_path_1e-16_ohm_m2": 37.2, "spin_polarisation_of_current_percent": 100}, "ground_state": {"method": "r²SCAN+U", "program": "dft", "energy_above_hull_meV_per_atom": 20, "magnetic_order": "ferromagnetic"}, "notes_on_the_results": {"notes": ["The mean plasma frequency is 2.34 eV for the majority spin and 0.00 eV for the minority spin, which add in squares. In these sums the two spins have 0.18 and 0.00 states per eV and atom. With one relaxation time, the current's spin polarisation is 100%, in favour of the majority spin.", "The remaining notes are on the crystal's structure and ground state.", "The crystal comes out as a metal with its U, which suits insulators: a U favours moments, and an order of charges or orbitals that would open a gap can be missed."]}, "run_times": {"this_property": ["r²SCAN+U single point with band energies, 3 runs (10 atoms, 864 k-points, spin-polarised): from 13 s (bands at 56 k-points) to 39 s (bands at 320 k-points) on 16 vCPUs, summing to 72 s.", "BoltzTraP2, band interpolation and Boltzmann transport, 2 runs (10 atoms, 2 bands): 4 s (29 irreducible k-points) and 4 s (56 irreducible k-points) on 4 vCPUs (AMD EPYC).", "Together these used 20 vCPU-minutes."]}}